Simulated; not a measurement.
{"formula": "DyVO4", "space_group": "I4_1/amd", "property": "the elastic constants, and the bulk, shear and Young's moduli", "method": {"name": "small strains, starting from the crystal as relaxed in vdW-DF2", "program": "VASP 6.6.1", "run_in": "vdW-DF2", "as_run": ["VASP strained the relaxed crystal, in vdW-DF2."], "in_general": "The cell is strained slightly along each independent direction, its atoms are relaxed, and the elastic constants are read from the stresses, in the ground state's own method and magnetic order. The moduli are Hill's means for a dense polycrystal at 0 K. They say how a perfect crystal gives at first, and nothing of when it yields or breaks. Our DFT code, VASP or ABINIT gives the forces and stresses, and our own scripts fit the constants to them. Outside our DFT code they also relax the atoms, and they correct VASP's stress for its cutoff.", "caveats": ["Our PAW files hold the 4f electrons of Dy in the core, as those of a trivalent ion, so its 4f moments and levels are left out unless a method treats that shell by name."]}, "notes": ["VASP strained the relaxed crystal, in vdW-DF2."], "caution": "Some of these results are doubtful; see the notes after them.", "values": {"bulk_modulus_in_GPa": 126, "shear_modulus_in_GPa": 50, "Young's_modulus_in_GPa": 131}, "structure": {"origin_choice": 2, "cell": {"a": 7.273, "c": 6.441}, "sites": [["Dy", "4a", 0, 0.75, 0.125], ["V", "4b", 0, 0.25, 0.375], ["O", "16h", 0, 0.0658, 0.2021]], "relaxed_in": "vdW-DF2", "starting_structure": "a measured one from the Crystallography Open Database"}, "notes_on_the_results": {"notes": ["Elastic constants in GPa (atoms relaxed under strains of about 1%, x along a and y in the plane of a and b): C₁₁ = 232, C₁₂ = 42.9, C₁₃ = 78.9, C₃₃ = 279, C₄₄ = 45.0, C₆₆ = 18.4.", "A polycrystal, by Hill's mean: bulk modulus 126 GPa, shear modulus 49.5 GPa, Young's modulus 131 GPa, Poisson's ratio 0.33. The crystal is so anisotropic that the mean is only a rough guide, since Reuss's and Voigt's bounds put the shear modulus between 41.2 and 57.8 GPa."]}, "run_times": {"this_calculation": ["The learned potential PET-OMat, finite-difference Hessian to precondition DFT's relaxation, 4 runs (12 atoms): 8 to 9 s each on 4 vCPUs (Intel Xeon), summing to 35 s.", "VASP, vdW-DF2 relaxation in a fixed cell for the elastic constants, 4 runs (12 atoms, 5×5×5 k-mesh): from 2.1 min (2 steps) to 4.8 min (4 steps) on 16 vCPUs, summing to 13 min.", "Together these used 3.6 vCPU-hours."]}}